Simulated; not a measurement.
{"formula": "Y9In3N2", "space_group": "P-3m1", "property": "surface energy and work function", "of": {"face": "(1 0 -1 1)", "terminations": ["Y3In3, with Y6N2 at 2.42 Å beneath it as cut", "Y6N2, with Y3In3 at 2.42 Å beneath it as cut"]}, "method": {"name": "r²SCAN on a slab", "program": "dft", "known_error": "In our r²SCAN tests on four faces of Fe and Ni, work functions were 0.25 to 1.0 eV too low, and Fe's mean surface energy matched measurement; other magnets' are untested."}, "notes": ["The slab was started in the crystal's magnetic order, and no other was tried at the face.", "The surface stress is rough: in our test on one face of a metal, it went from 0.8 to 1.9 N/m with the mesh and the thickness.", "The slab's two sides differ, so its energy and stress are their means, and any pair of numbers is in the order of the terminations.", "The slab is bare and stoichiometric. A learned potential (PET-OMat) chose its cut and starting positions, from which r²SCAN relaxed it, with its middle held. A reconstruction may have been missed, and no other thickness was tried."], "caution": "The crystal's structure or ground state is in some doubt; see the notes after the results.", "values": {"mean_surface_energy_J_per_m2": 1.07, "work_function_eV": [3.05, 3.23], "mean_tensile_surface_stress_averaged_over_directions_N_per_m": 1.6, "outer_atoms_move_out_from_slab_middle_A": [{"Y": {"least": -0.01, "greatest": 0.16}, "In": -0.23}, {"N": -0.09, "Y": 0.06}]}, "structure": {"cell": {"a": 6.844, "c": 8.401}, "sites": [["Y", "3e", 0.5, 0, 0], ["Y", "6i", 0.1703, 0.8297, 0.3287], ["In", "1a", 0, 0, 0], ["In", "2d", "1/3", "2/3", 0.6653], ["N", "2d", "1/3", "2/3", 0.1629]], "relaxed_in": "r²SCAN", "starting_structure": "a calculated one from the Alexandria database", "slab": {"atoms": 42, "thickness_A": 14.5, "surface_cell": {"a": 6.84, "b": 10.84, "gamma": 71.6}}}, "ground_state": {"method": "r²SCAN", "program": "dft", "energy_above_hull_meV_per_atom": 41, "magnetic_order": "ferromagnetic", "kind_of_order_is_decided_in_this_method": false}, "notes_on_the_results": {"notes": ["The cut breaks 17.1 Y–In (3.42 to 3.44 Å), 17.1 Y–Y (3.35 to 3.51 Å) and 2.8 Y–N (2.38 to 2.40 Å) bonds per nm², for the two new faces together.", "The remaining notes are on the crystal's structure and ground state.", "The magnetic order is undecided, since a rougher run with opposed spins, which are slight within the atomic spheres, ended near or below parallel spins and wasn't followed up. DFT often gives a metal weak moments that the real one lacks, so this one's may not be real."]}, "run_times": {"this_property": ["The learned potential PET-OMat, first guess at the structure, which DFT may not use (14 atoms): 11 s on 4 vCPUs (Intel Xeon).", "The learned potential PET-OMat, screening and relaxations of candidate slabs, 3 runs (at most 96 atoms): from 34 s (1 face) to 2.2 min (13 faces) on 16 vCPUs, summing to 4.1 min.", "r²SCAN relaxation in a fixed cell, 4 runs (spin-polarised, cell with vacuum, 5 steps): from 48 s (28 atoms, 36 k-points) to 7.5 min (42 atoms, 36 k-points) on 16 vCPUs (AMD EPYC), summing to 16 min.", "r²SCAN single point, 8 runs (spin-polarised): from 30 s (14 atoms, 8×8×8 k-mesh) to 9.8 min (42 atoms, 64 k-points, cell with vacuum) on 16 vCPUs, summing to 32 min.", "Together these used 14 vCPU-hours.", "These runs were for 4 cuts of its faces together."]}}